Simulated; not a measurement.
{"formula": "CuInNpSe3", "space_group": "Cmcm", "property": "Mössbauer parameters", "of": {"nucleus": "237Np"}, "method": {"name": "r²SCAN+rVV10", "program": "dft", "known_error": "In our tests its isomer shifts missed 6 measured ones by 6 mm/s on average, of a range of 92."}, "notes": ["The parameters are for atoms at rest. They are calculated with harder PAW data than usual. Velocities are for the γ ray of 59.54 keV. The coupling is eQVzz, for the ground level's tabulated quadrupole moment Q of +3886 mb (Stone, IAEA, INDC(NDS)-0833, 2021).", "The isomer shift is against NpAl₂, from the density at the nucleus by a straight line that is fitted to the measured shifts of 6 sites. So few sites, of which only one is in a metal, make the known error itself unsure. The one of Np(VI) was missed by 16 mm/s when it was left out of the fit. We haven't compared this nucleus's calculated couplings with measured ones.", "Spin–orbit coupling is left out, which can move the gradients at and beside In and Np. In our tests it moved some heavy elements' by next to nothing, and Bi's in Bi₂Se₃ by over half.", "The gradients are those of the magnetic state, whose order, uneven filling of the orbitals or slight distortion can give a site a gradient or an asymmetry that the structure's symmetry forbids.", "The remaining notes are on the crystal's structure and ground state.", "A partly filled 5f shell has several states in r²SCAN, and a calculation can end in one that is up to 0.1 eV per atom above the lowest, with another gap and another ranking of the magnetic orders.", "The ground state's moments on neptunium are the spins alone, without the orbital moments that spin–orbit coupling brings. The real moments on neptunium, and their order, may be quite different, or they may vanish.", "r²SCAN puts the filled 5f levels of neptunium too high and the empty ones too low, so the real gap may be much wider than r²SCAN's.", "r²SCAN+rVV10 can choose the wrong magnetic order, or give one to a crystal that really has none."], "caution": "The crystal's structure or ground state is in some doubt; see the notes after the results.", "values": {"sites": {"Np": {"isomer_shift_mm_per_s": 3, "quadrupole_coupling_mm_per_s": null}}}, "structure": {"cell": {"a": 4.051, "b": 14.107, "c": 10.592}, "sites": [["Cu", "4c", 0, 0.4656, 0.25], ["In", "4c", 0, 0.7498, 0.25], ["Np", "4a", 0, 0, 0], ["Se", "4c", 0, 0.068, 0.25], ["Se", "8f", 0, 0.3674, 0.0626]], "relaxed_in": "r²SCAN+rVV10", "starting_structure": "a calculated one from the Alexandria database"}, "ground_state": {"method": "r²SCAN+rVV10", "program": "dft", "energy_above_hull_meV_per_atom": 84, "magnetic_order": "antiferromagnetic"}, "notes_on_the_results": {"notes": ["At Np the calculation gives a quadrupole coupling eQVzz of +10.98 mm/s, from Vzz = +5.61 at 38° to its shortest bond (to Se) and η = 0.77, with Vzz in 10²¹ V/m².", "No quadrupole coupling is given as a value, since the f shell may be partly filled, and this calculation can't be relied on for which of its orbitals are filled.", "No hyperfine field is given, since at Np it usually comes mostly from the 5f electrons' orbital moment, which needs spin–orbit coupling.", "The remaining notes are on the crystal's structure and ground state.", "The ground state's band edges weren't searched for again with spin–orbit coupling, so its gap with that may be too wide."]}, "run_times": {"this_property": ["r²SCAN+rVV10 single point with electric field gradients (24 atoms, 72 k-points, spin-polarised, 800 eV cutoff): 5.7 min on 16 vCPUs (Intel Xeon)."]}}